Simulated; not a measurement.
{"formula": "NaAuF4", "space_group": "I4/mcm", "property": "orbital make-up of the electronic states", "method": {"name": "r²SCAN, with Löwdin's projections of the states", "program": "our DFT code", "known_error": "In our tests on 61 crystals, our DFT code and VASP agreed within 0.05 eV on a centre and 1 point on a share nine times in ten, but another choice of orbitals often changes a share by 10 to 60% of itself, and typically moves a centre by 0.1 eV, or by 0.3 for an early metal's d and 0.7 for a metal's p."}, "notes": ["Our DFT code projects the states on free atoms' orbitals, made orthogonal by Löwdin's method, and our own script averages over energy, so counts and shares are approximate.", "A shell's centre is the mean energy of the middle 80% of its filled states, over all its element's atoms, and its marks are the means around their 10% and 90% points. Its count includes its share of the bonds, so a formally empty shell has one too.", "What a shell has below the lowest energy that is counted, as in the 2s bands of N, O and F, is left out, so its count can be short.", "Energies are from the valence-band top, and states are counted down to −12 eV. A shell may have gaps between its marks, so its centre is a mean and needn't be a level. Weight in a distant band can pull a mark far out, and the centre too.", "The shares of the highest filled and the lowest empty state are means over any states that are degenerate with them. Those within 0.3 eV can differ, since a flatter band nearby can outweigh that state.", "The rest of the states lies in shells that aren't named, such as most elements' outer s, or in no orbital, as between the atoms. Most metals' empty p shells aren't projected on, so their neighbours' counts and shares take in part of that weight.", "These states are calculated without spin–orbit coupling, which would split Au 5d.", "The remaining notes are on the crystal's structure and ground state.", "In our tests on compounds of Rh, Ir, Pd, Pt or Au with oxygen or a halogen, the gap in r²SCAN was typically 30 to 50% narrower than HSE06's, which may itself be too wide."], "caution": "The crystal's structure or ground state is in some doubt; see the notes after the results.", "values": {"filled_shells": {"Au 5d": {"electrons_per_atom": 8.6, "centre_eV": -2.81, "lower_mark_eV": -5.9, "upper_mark_eV": -0.5}, "F 2p": {"electrons_per_atom": 5.6, "centre_eV": -2.97, "lower_mark_eV": -5.5, "upper_mark_eV": -0.8}}, "shares_within_0.3_eV_of_the_valence_band_top_percent": {"F 2p": 53, "Au 5d": 45, "the rest": 3}, "shares_within_0.3_eV_of_the_conduction_band_bottom_percent": {"Au 5d": 50, "F 2p": 45, "the rest": 4}, "shares_of_the_highest_filled_state_percent": {"F 2p": 53, "Au 5d": 44, "the rest": 2}, "shares_of_the_lowest_empty_state_percent": {"Au 5d": 52, "F 2p": 43, "the rest": 5}}, "structure": {"cell": {"a": 5.614, "c": 10.438}, "sites": [["Na", "4a", 0, 0, 0.25], ["Au", "4d", 0, 0.5, 0], ["F", "16l", 0.1736, 0.6736, 0.1305]], "relaxed_in": "r²SCAN", "starting_structure": "a measured one from the Crystallography Open Database"}, "ground_state": {"method": "r²SCAN", "program": "our DFT code", "energy_above_hull_meV_per_atom": 0, "magnetic_order": "none"}, "notes_on_the_results": {"notes": ["The remaining notes are on the crystal's structure and ground state.", "Learned potentials relaxed some other structures of this formula and put them higher, and DFT didn't calculate them, so one may still be lower."]}, "run_times": {"this_property": ["Our DFT code, r²SCAN single point with density of states (12 atoms, 5×5×5 k-mesh, 11×11×11 k-mesh for the density of states): 9 s on 16 vCPUs (AMD EPYC)."]}}